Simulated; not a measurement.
{"formula": "Sr2CuO2Cl2", "space_group": "I4/mmm", "property": "relaxed structure and ground state", "method": {"name": "revPBE", "program": "dft", "in_general": "The crystal is relaxed with density functional theory in a plane-wave PAW code, using revPBE, a GGA functional, with spin. DFT starts from a learned potential's guess (PET-MAD or PET-OMat) where that lies near the starting structure, and from the starting structure too where the guess goes far. A few collinear magnetic orders are tried wherever a moment survives, and the relaxation keeps the starting symmetry unless such an order lowers it. All this is at 0 K, for perfectly ordered crystals, without zero-point energy, spin–orbit coupling, a Hubbard U or long-range dispersion forces."}, "values": {"volume_Å3_per_atom": 23.49, "density_g_per_cm3": 3.45, "formation_energy_eV_per_atom": -1.961, "band_gap_eV": 0.0, "magnetic_order": "none"}, "structure": {"cell": {"a": 3.983, "c": 20.729}, "sites": [["Sr", "4e", 0, 0, 0.4167], ["Cu", "2a", 0, 0, 0], ["O", "4c", 0, 0.5, 0], ["Cl", "4e", 0, 0, 0.1466]], "relaxed_in": "revPBE", "starting_structure": "a measured one from the Crystallography Open Database", "before_relaxation": {"space_group": "I4/mmm", "cell": {"a": 3.975, "c": 15.618}, "sites": [["Sr", "4e", 0, 0, 0.3922], ["Cu", "2a", 0, 0, 0], ["O", "4c", 0, 0.5, 0], ["Cl", "4e", 0, 0, 0.1832]]}}, "measured": ["Measured at an unlisted temperature: a = 3.975 Å and c = 15.618 Å (Grande and Müller-Buschbaum, Zeitschrift für anorganische und allgemeine Chemie, 1975; COD 2002194). The relaxed volume is 33.3% larger. In the measured cell, the relaxed fractional coordinates put every atom within 0.58 Å of its measured place."], "notes_on_the_results": {"notes": ["Relaxed Sr₂CuO₂Cl₂: space group I4/mmm, 7 atoms in the primitive cell, 23.49 Å³ per atom, 3.45 g/cm³", "Neighbours: Sr has 4 O at 2.64 Å and 4 Cl at 3.11 Å. Cu has 4 O at 1.99 Å and 2 Cl at 3.04 Å. O has 2 Cu at 1.99 Å (180° apart) and 4 Sr at 2.64 Å. Cl has 1 Cu at 3.04 Å and 4 Sr at 3.11 Å. The shortest Sr–Cu distance is 3.30 Å, Sr–Sr 3.45 Å and Cu–Cu 3.98 Å.", "The strongest bonds, judged by their lengths, form layers, and the shortest contact between those is Cl–Cl at 5.13 Å.", "DFT ends in this structure from a learned potential's guess, which lay near the starting structure.", "Formation energy: −1.961 eV per atom, from fcc Sr (space group Fm-3m, ferromagnetic in revPBE, unlike the real metal), fcc Cu (space group Fm-3m), O₂ molecules and Cl₂ molecules.", "Magnetism: no moments.", "This is the lowest state found from five collinear starts. On the structure relaxed from parallel spins, rougher runs with fewer k-points give the states these energies in meV per Cu, by the share of Cu–Cu pairs that are opposed: all at 3.98 Å (0.2 μB on Cu), −11.0; no moments, 0. With each relaxed and with the full k-points, none of them keeps its moments.", "Band gap (revPBE): none, so it is a metal. The density of states at the Fermi level, averaged over about 0.1 eV, is 0.12 per eV per atom."]}, "run_times": {"this_calculation": ["revPBE single point, 9 runs: from 4 s (7 atoms, 100 k-points, spin-polarised, light settings) to 17 s (14 atoms, 100 k-points, spin-polarised, light settings) on 4 vCPUs, summing to 73 s.", "revPBE relaxation, 4 runs (7 atoms, spin-polarised): from 15 s (256 k-points, 4 steps) to 62 s (400 k-points, 13 steps) on 4 vCPUs (Intel Xeon), summing to 2.5 min.", "revPBE relaxation, 4 runs: from 8 s (7 atoms, 675 k-points, 2 steps) to 54 s (14 atoms, 400 k-points, spin-polarised, 3 steps) on 16 vCPUs, summing to 94 s.", "revPBE relaxation, 2 runs (14 atoms, 280 k-points, spin-polarised, 4 steps): 3.4 to 3.5 min each on 16 vCPUs (AMD EPYC).", "revPBE single point, 2 runs (14 atoms, 280 k-points, spin-polarised): 84 s to 1.7 min each on 16 vCPUs (AMD EPYC).", "revPBE single point with band energies (7 atoms, 256 k-points, bands at 157 k-points): 10 s on 4 vCPUs (AMD EPYC).", "Together these used 3.3 vCPU-hours."]}}